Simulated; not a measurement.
{"formula": "Ba3GaS4Cl", "space_group": "Pnma", "property": "phonon spectrum", "method": {"name": "harmonic phonons by finite displacements in r²SCAN+rVV10", "program": "The DFT code for the forces and phonopy 4.13 for the interpolation, with our own scripts for the force constants and sums", "known_error": "In our tests of r²SCAN on insulators without moments, the highest optical frequency at Γ, without any longitudinal shift, was typically 1.3% from the measured one (91 crystals) and the entropy at 298 K 1.2% (62), with nine in ten within about 6 and 4%, but one soft polar mode was 30% too low."}, "notes": ["The force constants are from frozen waves at 8 distinct wavevectors, on a superlattice that is at least 16 Å across.", "The LO–TO splitting is from Born charges and ε∞ found by perturbation theory with r²SCAN.", "The optical frequencies at Γ are without the shift of the longitudinal modes.", "The sums over the modes are given whether or not the crystal survives to each temperature, and leave out anharmonicity and thermal expansion.", "An instability between the calculated wavevectors could be missed, as could a weak one to a uniform strain.", "The Debye temperature is that of a Debye spectrum with the same mean frequency, and can lie far from the usual one, which rests on the sound waves.", "The dispersion's lines are in the reciprocal axes of the conventional cell, and run from Γ up to the wave that doubles the primitive cell. A point with * is interpolated, which is least sure for the lowest branches, and can make a real mode imaginary. At ζ = 0 the longitudinal modes have their shift for that direction. Only the lowest and the highest modes are listed, and … stands for the rest.", "Wavevectors q are in the reciprocal axes of the conventional cell.", "The remaining notes are on the crystal's structure and ground state.", "The gap in r²SCAN+rVV10 is typically 20 to 30% too narrow, by our tests."], "structure": {"cell": {"a": 12.261, "b": 9.573, "c": 8.411}, "sites": [["Ba", "4c", 0.0186, 0.25, 0.0865], ["Ba", "8d", 0.1676, 0.0195, 0.5833], ["Ga", "4c", 0.3934, 0.25, 0.8104], ["S", "4c", 0.2119, 0.25, 0.8621], ["S", "4c", 0.4932, 0.25, 0.0366], ["S", "8d", 0.0736, 0.5478, 0.1873], ["Cl", "4c", 0.2685, 0.25, 0.3316]], "relaxed_in": "r²SCAN+rVV10", "starting_structure": "a measured one from the Crystallography Open Database"}, "values": {"has_imaginary_modes": false, "highest_frequency_cm-1": 414, "optical_frequencies_at_gamma_cm-1": [45, 48, 48, 52, 52, 55, 58, 60, 61, 62, 62, 65, 68, 68, 68, 70, 72, 72, 73, 75, 77, 77, 77, 80, 83, 85, 86, 87, 88, 92, 92, 94, 94, 98, 100, 100, 105, 106, 109, 109, 113, 114, 115, 116, 116, 117, 120, 123, 126, 127, 130, 130, 131, 132, 133, 135, 136, 138, 138, 141, 148, 149, 150, 151, 154, 155, 158, 159, 166, 172, 179, 180, 180, 182, 184, 186, 186, 188, 191, 192, 192, 199, 199, 201, 214, 215, 218, 226, 226, 351, 352, 355, 358, 359, 363, 364, 377, 382, 383, 384, 384, 384, 385, 394, 395], "highest_longitudinal_frequency_at_gamma_cm-1": 414, "frequencies_at_zone_boundary_cm-1": {"q = (1/2, 0, 0)": [28, 28, 29, 29, 51, 51, 52, 52, 57, 57, 60, 60, 63, 63, 64, 64, 65, 65, 68, 68, 74, 74, 76, 76, 78, 78, 80, 80, 87, 87, 89, 89, 90, 90, 96, 96, 102, 102, 104, 104, 107, 107, 108, 108, 115, 115, 116, 116, 119, 119, 124, 124, 125, 125, 131, 131, 134, 134, 138, 138, 139, 139, 143, 143, 150, 150, 152, 152, 160, 160, 168, 168, 177, 177, 182, 182, 186, 186, 186, 186, 190, 190, 194, 194, 199, 199, 212, 212, 222, 222, 227, 227, 351, 351, 357, 357, 363, 363, 379, 379, 383, 383, 384, 384, 385, 385, 395, 395], "q = (0, 1/2, 0)": [36, 36, 39, 39, 50, 50, 51, 51, 59, 59, 62, 62, 64, 64, 64, 64, 68, 68, 72, 72, 76, 76, 78, 78, 81, 81, 82, 82, 86, 86, 86, 86, 90, 90, 94, 94, 103, 103, 104, 104, 109, 109, 111, 111, 112, 112, 115, 115, 117, 117, 126, 126, 127, 127, 128, 128, 134, 134, 134, 134, 139, 139, 144, 144, 150, 150, 150, 150, 161, 161, 162, 162, 176, 176, 181, 181, 184, 184, 185, 185, 190, 190, 191, 191, 209, 209, 210, 210, 221, 221, 224, 224, 356, 356, 356, 356, 358, 358, 361, 361, 381, 381, 382, 382, 401, 401, 408, 408], "q = (0, 0, 1/2)": [40, 40, 41, 41, 48, 48, 52, 52, 57, 57, 60, 60, 63, 63, 66, 66, 70, 70, 70, 70, 72, 72, 73, 73, 76, 76, 82, 82, 86, 86, 88, 88, 97, 97, 100, 100, 102, 102, 105, 105, 106, 106, 110, 110, 111, 111, 111, 111, 117, 117, 117, 117, 122, 122, 130, 130, 137, 137, 138, 138, 142, 142, 146, 146, 148, 148, 155, 155, 158, 158, 164, 164, 177, 177, 179, 179, 184, 184, 186, 186, 188, 188, 198, 198, 199, 199, 218, 218, 218, 218, 224, 224, 349, 349, 359, 359, 361, 361, 373, 373, 382, 382, 384, 384, 390, 390, 395, 395], "q = (1/2, 1/2, 0)": [43, 43, 43, 43, 46, 46, 46, 46, 59, 59, 59, 59, 64, 64, 64, 64, 72, 72, 72, 72, 76, 76, 76, 76, 85, 85, 85, 85, 87, 87, 87, 87, 92, 92, 92, 92, 99, 99, 99, 99, 110, 110, 110, 110, 113, 113, 113, 113, 120, 120, 120, 120, 128, 128, 128, 128, 132, 132, 132, 132, 143, 143, 143, 143, 148, 148, 148, 148, 163, 163, 163, 163, 180, 180, 180, 180, 185, 185, 185, 185, 191, 191, 191, 191, 209, 209, 209, 209, 222, 222, 222, 222, 355, 355, 355, 355, 360, 360, 360, 360, 382, 382, 382, 382, 404, 404, 404, 404], "q = (1/2, 0, 1/2)": [44, 44, 44, 44, 49, 49, 50, 50, 55, 55, 59, 59, 64, 64, 66, 66, 67, 67, 70, 70, 75, 75, 75, 75, 77, 77, 83, 83, 87, 87, 89, 89, 94, 94, 96, 96, 101, 101, 102, 102, 102, 102, 111, 111, 113, 113, 115, 115, 115, 115, 121, 121, 126, 126, 129, 129, 129, 129, 139, 139, 141, 141, 143, 143, 148, 148, 155, 155, 163, 163, 164, 164, 180, 180, 181, 181, 182, 182, 182, 182, 193, 193, 199, 199, 200, 200, 217, 217, 218, 218, 225, 225, 349, 349, 357, 357, 362, 362, 373, 373, 383, 383, 384, 384, 390, 390, 395, 395], "q = (0, 1/2, 1/2)": [44, 44, 46, 46, 49, 49, 52, 52, 52, 52, 57, 57, 63, 63, 67, 67, 68, 68, 74, 74, 77, 77, 80, 80, 81, 81, 86, 86, 88, 88, 91, 91, 99, 99, 100, 100, 101, 101, 103, 103, 104, 104, 108, 108, 111, 111, 114, 114, 121, 121, 122, 122, 124, 124, 129, 129, 131, 131, 135, 135, 142, 142, 142, 142, 145, 145, 147, 147, 160, 160, 165, 165, 176, 176, 180, 180, 180, 180, 184, 184, 190, 190, 190, 190, 210, 210, 211, 211, 216, 216, 227, 227, 353, 353, 357, 357, 360, 360, 361, 361, 381, 381, 381, 381, 401, 401, 404, 404], "q = (1/2, 1/2, 1/2)": [46, 46, 46, 46, 51, 51, 51, 51, 58, 58, 58, 58, 62, 62, 62, 62, 70, 70, 70, 70, 75, 75, 75, 75, 87, 87, 87, 87, 90, 90, 90, 90, 97, 97, 97, 97, 103, 103, 103, 103, 108, 108, 108, 108, 112, 112, 112, 112, 122, 122, 122, 122, 126, 126, 126, 126, 131, 131, 131, 131, 139, 139, 139, 139, 146, 146, 146, 146, 165, 165, 165, 165, 179, 179, 179, 179, 182, 182, 182, 182, 190, 190, 190, 190, 212, 212, 212, 212, 221, 221, 221, 221, 354, 354, 354, 354, 361, 361, 361, 361, 381, 381, 381, 381, 402, 402, 402, 402]}, "dispersion_cm-1": {"(ζ, 0, 0)": {"ζ = 0": [0, 0, 0, 45, 48, 48, 51, 52, 55, 58, 60, 61, 62, 62, 65, 68, 68, 68, "…", 384, 385, 385, 394, 395], "ζ = 1/4*": [14, 15, 27, 39, 41, 50, 52, 55, 57, 59, 60, 61, 61, 61, 67, "…", 384, 385, 385, 394, 395], "ζ = 1/2": [28, 28, 29, 29, 51, 51, 52, 52, 57, 57, 60, 60, 63, 63, 64, 64, 65, 65, 68, 68, 74, 74, 77, 77, 78, 78, 80, 80, 87, 87, "…", 379, 379, 383, 383, 384, 384, 385, 385, 395, 395]}, "(0, ζ, 0)": {"ζ = 0": [0, 0, 0, 45, 48, 48, 51, 52, 55, 58, 60, 61, 62, 62, 65, 68, 68, "…", 384, 385, 394, 395, 414], "ζ = 1/4*": [19, 21, 38, 47, 48, 51, 51, 51, 54, 58, 58, 59, 62, 65, 66, "…", 383, 396, 398, 400, 413], "ζ = 1/2": [36, 36, 39, 39, 50, 50, 51, 51, 59, 59, 62, 62, 64, 64, 64, 64, 69, 69, 72, 72, 76, 76, 78, 78, 81, 81, 82, 82, 86, 86, "…", 361, 361, 381, 381, 381, 381, 401, 401, 408, 408]}, "(0, 0, ζ)": {"ζ = 0": [0, 0, 0, 45, 48, 48, 51, 52, 55, 58, 60, 61, 62, 62, 65, 68, 68, 68, "…", 384, 385, 390, 394, 395], "ζ = 1/4*": [21, 24, 37, 45, 47, 49, 51, 54, 55, 55, 55, 59, 62, 65, 65, "…", 384, 388, 390, 394, 395], "ζ = 1/2": [40, 40, 41, 41, 48, 48, 52, 52, 57, 57, 60, 60, 63, 63, 66, 66, 70, 70, 70, 70, 72, 72, 73, 73, 76, 76, 82, 82, 86, 86, "…", 373, 373, 383, 383, 384, 384, 390, 390, 395, 395]}}, "density_of_states": {"bin_width_cm-1": 25, "percent_of_modes": [0, 5, 15, 14, 15, 13, 5, 11, 6, 1, 0, 0, 0, 0, 7, 6, 2]}, "mean_frequency_cm-1": 158, "mean_frequency_by_element_cm-1": {"Ba": 83, "Ga": 198, "S": 211, "Cl": 127}, "debye_temperature_of_the_mean_frequency_K": 303, "widest_gap_cm-1": 120, "branch_groups": [{"branches": 92, "range_cm-1": [0, 229], "kinetic_energy_percent": {"Ba": 39, "S": 38, "Cl": 13}}, {"branches": 16, "range_cm-1": [349, 414], "kinetic_energy_percent": {"S": 80, "Ga": 19}}], "zero_point_energy_meV_per_atom": 29.4, "vibrational_free_energy_meV_per_atom": {"50 K": 28, "100 K": 23, "200 K": 0, "298 K": -33, "600 K": -179, "1000 K": -432}, "vibrational_entropy_J_per_K_mol_atoms": {"50 K": 5.4, "100 K": 14.7, "200 K": 28.3, "298 K": 37.3, "600 K": 54.2, "1000 K": 66.8}, "isochoric_heat_capacity_J_per_K_mol_atoms": {"50 K": 9.6, "100 K": 16.9, "200 K": 21.9, "298 K": 23.4, "600 K": 24.5, "1000 K": 24.8}, "isochoric_specific_heat_at_298_K_J_per_g_K": 0.326, "mean_on_site_force_constant_N_per_m": {"Ba": 66, "Ga": 213, "S": 106, "Cl": 37}, "rms_displacement_along_one_axis_at_298_K_Å": {"Ba": 0.111, "Ga": 0.094, "S": 0.117, "Cl": 0.135}, "rms_displacement_along_one_axis_at_0_K_Å": {"Ba": 0.042, "Ga": 0.042, "S": 0.058, "Cl": 0.064}, "rms_displacement_by_axis_at_298_K_Å": {"Ba": {"a": 0.114, "b": 0.102, "c": 0.117}, "Ga": {"a": 0.1, "b": 0.088, "c": 0.093}, "S": {"a": 0.12, "b": 0.113, "c": 0.119}, "Cl": {"a": 0.116, "b": 0.149, "c": 0.138}}}, "ground_state": {"method": "r²SCAN+rVV10", "program": "dft", "energy_above_hull_meV_per_atom": 0, "magnetic_order": "none"}, "notes_on_the_results": {"notes": ["The zone's boundary is listed only where a wave doubles the cell. The softest mode there has 67% of its kinetic energy on Ba and 20% on S, and moves the atoms mostly along b."]}, "run_times": {"this_property": ["r²SCAN+rVV10 single point, 137 runs: from 15 s (36 atoms, 16 k-points) to 53 s (72 atoms, 8 k-points) on 16 vCPUs, summing to 73 min.", "r²SCAN DFPT permittivity and Born charges with their ground state (36 atoms, 12 k-points, further k-points of its own for the field's response): 44 s on 16 vCPUs (AMD EPYC).", "phonopy, phonon spectrum and thermal properties from given force constants (36 atoms): 6 s on 4 vCPUs (AMD EPYC).", "phonopy, phonon density of states from given force constants (36 atoms): 3 s on 4 vCPUs (AMD EPYC).", "phonopy, phonon dispersion from given force constants (36 atoms): 2 s on 4 vCPUs (AMD EPYC).", "Together these used 20 vCPU-hours."]}}